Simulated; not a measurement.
{"formula": "Ba2LaS3", "space_group": "C2/m", "property": "Bader charges", "method": {"name": "r²SCAN+rVV10, with Bader's analysis of the density", "program": "our DFT code", "known_error": "In our tests on over 100 crystals, our DFT code's and VASP's mean charges of an element differed by 0.01 e in the median, and by about 0.3 e at most, in perchlorates, where our DFT code's match a calculation with all the electrons."}, "notes": ["A Bader charge is not an oxidation state: in a salt it's usually smaller, and in an alloy it also counts how the atoms share the space.", "Our own script averages the atoms' charges, and gives any maximum of the density on a bond between two like atoms of a non-metal or metalloid to those atoms.", "Electrons between the atoms, as in an electride, count as an atom's unless the density has a maximum there."], "structure": {"cell": {"a": 7.55, "b": 13.066, "c": 7.619, "beta": 109.29}, "sites": [["Ba", "2a", 0, 0, 0], ["Ba", "2d", 0, 0.5, 0.5], ["Ba", "4g", 0, 0.337, 0], ["La", "4h", 0, 0.1672, 0.5], ["S", "4i", 0.2274, 0, 0.729], ["S", "8j", 0.2477, 0.1746, 0.2675]], "relaxed_in": "r²SCAN+rVV10", "starting_structure": "a calculated one from the Alexandria database"}, "values": {"mean_charges_e": {"Ba": 1.34, "La": 1.79, "S": -1.49}, "mean_basin_volumes_Å3": {"Ba": 27.5, "La": 22.9, "S": 33.2}}, "ground_state": {"method": "r²SCAN+rVV10", "program": "our DFT code", "energy_above_hull_meV_per_atom": 31, "magnetic_order": "none"}, "run_times": {"this_property": ["Our DFT code, r²SCAN+rVV10 single point with Bader charges (12 atoms, 256 k-points): 16 s on 16 vCPUs (AMD EPYC)."]}}